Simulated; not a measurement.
{"what": "the O 1s XPS line at a defect", "defect": "a vacancy of O", "place": "3.5 Å into the amorphous La₂O₃ from interface 2, amorphous La₂O₃ over amorphous HfO₂", "stack": "amorphous La₂O₃ on amorphous HfO₂", "model": "The clean cell has 210 atoms and is 11.0 × 11.0 Å in the plane. It repeats 13 Å of amorphous La₂O₃ and 12 Å of amorphous HfO₂, with no vacuum. The periodic stack has 13 Å of amorphous La₂O₃ and 12 Å of amorphous HfO₂, with two abrupt interfaces and no hydrogen. Both glasses were melted and quenched together, with walls to keep their cations from mixing, on the learned potential NEP89, and then annealed on the learned potential PET-MAD, while a restraint kept the layers from polarising along the normal. This one was chosen from 8 that r²SCAN relaxed, by their energies, gaps, built-in fields and odd coordinations. r²SCAN aged it by keeping whichever of 280 local disturbances lowered it, and relaxed its atoms and its period at a fixed area. It is one model of many possible local structures.", "method": "XPS binding energies by ΔSCF in VASP 6.6.1, with plane waves to 420 eV and PAW potentials, in the screened hybrid HSE06, the meta-GGA r²SCAN and the GGA PBEsol, each self-consistent. A binding energy is the total energy with one core electron taken from one atom, less the ground state's, with the atoms held. The valence electrons relax about the hole. The hole is spherical and has no spin, and the other core electrons are frozen, so there are no multiplets, spin–orbit splittings, satellites or widths. The structures were relaxed beforehand in our DFT code's HSE06. The runs have the one k-point (¼, ¼, ¼). The electron leaves the cell, and the hole's periodic images are removed by this study's own solution of Komsa and Pasquarello's model, with the layers' calculated optical permittivities. That leaves a lone hole at its nearest interface, with the thick layer on each side going on for ever, and with any layer of under 8.5 Å between them as it is. No layer has free carriers. The defect has the lowest form that a search found near its site, from starts that were built by rule or proposed by learned potentials. It's named as it was built, and its bonds show what it became. Only a few of the added and near atoms have a hole. Most near ones were picked for a bond to an added atom or for the largest change of their potential in our DFT code, so they aren't typical. Each charge has the spin that a search for lower electronic states found in our DFT code, and keeps it with the hole. Of the charges that stayed at the defect, those given are up to three that HSE06 has lowest as the Fermi level crosses the gap of amorphous La₂O₃, with the one at its top, and the neutral one of a bare O vacancy. None under −4 was tried, and those over +4 only for some impurities and added protons. The defect's own images are removed by that model too, with static permittivities, and its cell is lined up with the clean stack at the far atoms. The PAW files are Hf_sv_GW, La and O. VASP's warning from BRMIX comes once, as a charged cell's run starts from neutral atoms' densities, and is harmless there. Where mixing didn't settle, a run went on by direct minimisation, and any error from FEXCP is that first try's.", "known_errors": "Against measurements, this study's HSE06 values (r²SCAN's at metals) were off on average by 0.32 eV (28.4%) in 55 shifts of atoms at interfaces or defects (with the right sign in 50 of the 51 of 0.3 eV or more), 0.33 eV (12.1%) in 16 shifts between layers (with the right sign in 16 of the 16 of 0.3 eV or more) and 0.42 eV (42% of a typical shift of 1 eV) in 38 lines counted from another element's or from a metal's Fermi level. Our marks are 25% with nine right signs in ten for each of the first two groups, and 0.5 eV for the third. By those, the first misses. Without GeO₂'s values, whose miss led us to change Ge's PAW file, the first group was 0.29 eV (26.6%) off, and the first misses. 49 more measured values have no calculated one. A measured peak's assignment to a bonding is itself often inferred, and some were measured on another shell, as Ga's and Ge's 3d. Of the shifts in the first two groups, O's 12 were 0.50 eV (32.1%) off. As a test of the frozen core, HSE06's shifts between gas molecules were set against all-electron ΔSCF in PySCF: O 1s was, on average over 15 shifts, 0.02 eV (1%) off. In r²SCAN, a cell of twice the area moved six shifts in three clean stacks by up to 0.04 eV (4% of a shift of 1 eV), and a 4 × 4 mesh of k-points by up to 0.01. A shift between two layers includes this model's interface dipole. Its error can only be judged from the band offsets, which have the functional's own error too. Over this study's defects the size checks average 0.02, 0.03 and 0.07 eV at charges 0, ±1 and ±2 (about 9, 3 and 6% of the initial-state changes), though far-reaching forms have none. At ±3 and ±4, where few have one, the correction for the defect's images averages 0.4 eV (25%). No higher charge has one, so those are the least sure. ", "notes": ["With the defect in charge +2, 8 bonds beyond the defect's own atoms have formed or broken, so the changes include a rearrangement of the stack.", "With the defect in charge 0, its electronic state is a lower one than that in which the atoms were relaxed; O59 lies 2.2 Å from its own site in the clean stack; 6 bonds beyond the defect's own atoms have formed or broken, so the changes include a rearrangement of the stack.", "An unpaired electron splits the lines of the atoms that it lies on, and the values are of the mean.", "No value is given where the ground state's electrons don't lie as in the state that was relaxed. That is so in PBEsol for O59 in charge 0, O37 in charge 0, O68 in charge 0 and O57 in charge 0.", "No hole was made on La, as in tests that pulled its empty 4f shell under the filled levels, and didn't converge."], "conventions": "A shift is positive where the binding energy is higher, and counts from a layer's mean line in the clean stack: O 1s from that of the amorphous La₂O₃. A mean line is that of the layer's regular inner atoms, with their mean initial state and the mean screening of up to three of them. A shift's initial-state part is that of the core's Kohn–Sham level in the ground state, and its final-state part is the rest, which comes from how the hole is screened. Each binding energy is calculated as a difference from the same line in a gas, and put on an absolute scale by the measured O 1s at 539.9 eV in H₂O (as given in Huang, J. Chem. Theory Comput., 20, 7990, 2024). A shift uses no measured value. The valence edge of amorphous La₂O₃ is its bulk's, at the layer's middle in the clean stack, in each functional's own bands, and a crystal's includes spin–orbit coupling. Its distance from this cell's last filled level is our DFT code's, with r²SCAN's for PBEsol. A measurement from the Fermi level is higher by that level's height over the edge. An IAO charge is an atom's charge in our DFT code's intrinsic atomic orbitals, in HSE06, without the hole. Atoms keep their numbers in the clean stack. A depth counts from the plane that divides two layers, which an interface's own atoms can lie on either side of. Interface 1 is amorphous La₂O₃ under amorphous HfO₂. Interface 2 is amorphous La₂O₃ over amorphous HfO₂. Added atoms follow the last. A change is an atom's binding energy with the defect, less its own in the clean stack. Places in Å count from the defect's centre, with z across the layers. A size check is what a cell of twice the area, relaxed again, would add to a line's initial-state part, going by the potential at that atom in our DFT code's HSE06. The values don't include it.", "mean_lines_of_the_clean_stack": [{"line": "O 1s", "layer": "amorphous La₂O₃", "inner_atoms": 29, "of_which_a_hole_counts_in_the_mean": 3, "shift_eV": "the zero", "O 1s binding energy from the valence edge of amorphous La₂O₃, eV": {"HSE06": 526.71, "r²SCAN": 527.4, "PBEsol": 527.84}, "standard_deviation_of_their_initial_state_shifts_in_PBEsol_eV": 0.14, "slope_of_the_layer's_initial_state_shifts_along_z_in_PBEsol_eV_per_nm": 0.08, "part of the line that is screening by the other layers, in the continuum model, eV": 0.0}, {"line": "O 1s", "layer": "amorphous HfO₂", "inner_atoms": 42, "of_which_a_hole_counts_in_the_mean": 3, "shift_eV": {"HSE06": 1.49, "r²SCAN": 1.41, "PBEsol": 1.29}, "O 1s binding energy from the valence edge of amorphous La₂O₃, eV": {"HSE06": 528.2, "r²SCAN": 528.81, "PBEsol": 529.14}, "standard_deviation_of_their_initial_state_shifts_in_PBEsol_eV": 0.23, "slope_of_the_layer's_initial_state_shifts_along_z_in_PBEsol_eV_per_nm": -0.1, "part of the line that is screening by the other layers, in the continuum model, eV": 0.0}], "the_same_atoms_in_the_clean_stack": [{"atom": "O59", "place": "5.9 Å into the amorphous La₂O₃ from interface 2", "bonds_angstrom": {"La31": 2.249, "La11": 2.358, "La20": 2.5}, "bond_angles_degrees": [103, 114, 129], "iao_charge": -0.73, "O 1s shift, eV": {"HSE06": -0.35, "r²SCAN": -0.33, "PBEsol": -0.33}, "parts_of_PBEsol's_shift_eV": {"initial_state": -0.26, "final_state": -0.07}}, {"atom": "O37", "place": "4.9 Å into the amorphous La₂O₃ from interface 1", "bonds_angstrom": {"La3": 2.249, "La13": 2.366, "La4": 2.401, "La18": 3.092}, "iao_charge": -0.7, "O 1s shift, eV": {"HSE06": -0.21, "r²SCAN": -0.19, "PBEsol": -0.18}, "parts_of_PBEsol's_shift_eV": {"initial_state": -0.14, "final_state": -0.04}}, {"atom": "O68", "place": "6.2 Å into the amorphous La₂O₃ from interface 2", "bonds_angstrom": {"La2": 2.271, "La8": 2.357, "La7": 2.364}, "bond_angles_degrees": [99, 100, 138], "iao_charge": -0.71, "O 1s shift, eV": {"HSE06": -0.2, "r²SCAN": -0.17, "PBEsol": -0.2}, "parts_of_PBEsol's_shift_eV": {"initial_state": -0.17, "final_state": -0.03}}, {"atom": "O57", "place": "3.1 Å into the amorphous La₂O₃ from interface 2", "bonds_angstrom": {"La6": 2.373, "La5": 2.413, "La1": 2.415, "La14": 2.498}, "iao_charge": -0.71, "O 1s shift, eV": {"HSE06": 0.21, "r²SCAN": 0.19, "PBEsol": 0.19}, "parts_of_PBEsol's_shift_eV": {"initial_state": 0.18, "final_state": 0.01}}], "with_the_defect": [{"charge": "+2", "net_spin_moment_mu_B": 0, "Fermi levels at which our DFT code's HSE06 has it lowest of the charges that stayed at the defect, in eV over the valence edge of amorphous La₂O₃ where that layer comes nearest, in a gap of 4.72 eV": [0.0, 3.65], "place": "3.5 Å into the amorphous La₂O₃ from interface 2", "new_bonds_angstrom": {"La1–O50": 2.88, "La6–O184": 2.64, "La14–O59": 2.57, "La24–O70": 2.65}, "broken_bonds_angstrom": {"La6–O46": 3.44, "La8–O70": 3.35, "La20–O59": 3.75, "La24–O184": 3.7, "Hf125–O164": 3.16}, "atoms_with_a_hole": [{"atom": "O59", "which": "2.2 Å from the defect's centre", "place": "5.2 Å into the amorphous La₂O₃ from interface 2", "bonds_angstrom": {"La31": 2.285, "La11": 2.406, "La14": 2.567}, "bond_angles_degrees": [96, 111, 142], "iao_charge": -0.77, "O 1s shift, eV": {"HSE06": -0.1, "r²SCAN": -0.1, "PBEsol": -0.15}, "parts_of_PBEsol's_shift_eV": {"initial_state": -0.01, "final_state": -0.14}, "change_eV": {"HSE06": 0.25, "r²SCAN": 0.22, "PBEsol": 0.18}, "parts_of_PBEsol's_change_eV": {"initial_state": 0.26, "final_state": -0.08}}, {"atom": "O37", "which": "6.3 Å from the defect's centre", "place": "4.9 Å into the amorphous La₂O₃ from interface 1", "bonds_angstrom": {"La3": 2.254, "La4": 2.361, "La13": 2.373, "La18": 3.146}, "iao_charge": -0.69, "O 1s shift, eV": {"HSE06": -0.03, "r²SCAN": -0.03, "PBEsol": -0.03}, "parts_of_PBEsol's_shift_eV": {"initial_state": 0.01, "final_state": -0.04}, "change_eV": {"HSE06": 0.18, "r²SCAN": 0.17, "PBEsol": 0.15}, "parts_of_PBEsol's_change_eV": {"initial_state": 0.15, "final_state": 0.0}}, {"atom": "O68", "which": "3.9 Å from the defect's centre", "place": "6.3 Å into the amorphous La₂O₃ from interface 2", "bonds_angstrom": {"La2": 2.311, "La8": 2.336, "La7": 2.358}, "bond_angles_degrees": [95, 97, 140], "iao_charge": -0.72, "O 1s shift, eV": {"HSE06": 0.09, "r²SCAN": 0.07, "PBEsol": 0.02}, "parts_of_PBEsol's_shift_eV": {"initial_state": 0.07, "final_state": -0.05}, "change_eV": {"HSE06": 0.29, "r²SCAN": 0.25, "PBEsol": 0.22}, "parts_of_PBEsol's_change_eV": {"initial_state": 0.24, "final_state": -0.02}}, {"atom": "O57", "which": "2.4 Å from the defect's centre", "place": "3.1 Å into the amorphous La₂O₃ from interface 2", "bonds_angstrom": {"La5": 2.345, "La6": 2.448, "La14": 2.493, "La1": 2.535}, "iao_charge": -0.73, "O 1s shift, eV": {"HSE06": 0.32, "r²SCAN": 0.29, "PBEsol": 0.26}, "parts_of_PBEsol's_shift_eV": {"initial_state": 0.3, "final_state": -0.04}, "change_eV": {"HSE06": 0.11, "r²SCAN": 0.1, "PBEsol": 0.07}, "parts_of_PBEsol's_change_eV": {"initial_state": 0.12, "final_state": -0.05}}], "near_atoms_angstrom": {"O59": [1.06, 1.1, 1.61], "O57": [-1.58, 1.79, -0.45], "La5": [-0.53, 0.94, -2.36], "La14": [-1.48, 1.01, 1.92], "La31": [2.69, 0.94, 0.01], "La7": [-0.85, -2.77, 0.66], "O79": [-2.29, -1.22, 1.67], "O70": [1.05, -2.89, -0.56], "O50": [1.22, 2.29, -1.74], "O161": [0.09, -1.21, -3.23], "O78": [3.13, -0.24, -2.1], "O68": [0.3, -2.73, 2.72], "O168": [-2.23, -2.99, -1.32], "O159": [3.8, -0.83, 1.02], "La1": [-0.44, 4.03, -0.15], "O181": [-0.92, 3.27, 2.27], "O53": [-2.32, 0.17, -3.66], "O37": [-3.89, 2.3, 4.37]}, "PBEsol's initial-state changes of the near atoms' lines, with no hole, eV": {"O59 1s": 0.26, "O57 1s": 0.12, "La5 3d": 0.26, "La14 3d": 0.04, "La31 3d": 0.19, "La7 3d": 0.2, "O79 1s": 0.18, "O70 1s": 0.14, "O50 1s": 0.13, "O161 1s": 0.19, "O78 1s": 0.16, "O68 1s": 0.24, "O168 1s": 0.17, "O159 1s": 0.18, "La1 3d": 0.37, "O181 1s": 0.1, "O53 1s": 0.16}}, {"charge": "+1", "net_spin_moment_mu_B": 1, "hirshfeld_spins_in_dft's_HSE06": {"La5": 0.28, "La7": 0.23, "La14": 0.15, "La31": 0.12}, "Fermi levels at which our DFT code's HSE06 has it lowest of the charges that stayed at the defect, in eV over the valence edge of amorphous La₂O₃ where that layer comes nearest, in a gap of 4.72 eV": [3.66, 3.69], "place": "3.5 Å into the amorphous La₂O₃ from interface 2", "new_bonds_angstrom": {"La14–O59": 2.56}, "broken_bonds_angstrom": {"La20–O59": 3.61}, "atoms_with_a_hole": [{"atom": "O59", "which": "2.4 Å from the defect's centre", "place": "5.3 Å into the amorphous La₂O₃ from interface 2", "bonds_angstrom": {"La31": 2.259, "La11": 2.373, "La14": 2.562}, "bond_angles_degrees": [98, 114, 130], "iao_charge": -0.75, "O 1s shift, eV": {"HSE06": -0.26, "r²SCAN": -0.26, "PBEsol": -0.27}, "parts_of_PBEsol's_shift_eV": {"initial_state": -0.08, "final_state": -0.19}, "change_eV": {"HSE06": 0.09, "r²SCAN": 0.07, "PBEsol": 0.06}, "parts_of_PBEsol's_change_eV": {"initial_state": 0.18, "final_state": -0.12}, "size_check_eV": 0.01}, {"atom": "O37", "which": "6.3 Å from the defect's centre", "place": "4.9 Å into the amorphous La₂O₃ from interface 1", "bonds_angstrom": {"La3": 2.246, "La4": 2.362, "La13": 2.363, "La18": 3.137}, "iao_charge": -0.69, "O 1s shift, eV": {"HSE06": -0.12, "r²SCAN": -0.11, "PBEsol": -0.11}, "parts_of_PBEsol's_shift_eV": {"initial_state": -0.06, "final_state": -0.05}, "change_eV": {"HSE06": 0.09, "r²SCAN": 0.08, "PBEsol": 0.07}, "parts_of_PBEsol's_change_eV": {"initial_state": 0.07, "final_state": 0.0}, "size_check_eV": -0.04}, {"atom": "O68", "which": "3.8 Å from the defect's centre", "place": "6.2 Å into the amorphous La₂O₃ from interface 2", "bonds_angstrom": {"La2": 2.262, "La8": 2.36, "La7": 2.366}, "bond_angles_degrees": [95, 98, 142], "iao_charge": -0.71, "O 1s shift, eV": {"HSE06": -0.17, "r²SCAN": -0.16, "PBEsol": -0.18}, "parts_of_PBEsol's_shift_eV": {"initial_state": -0.12, "final_state": -0.06}, "change_eV": {"HSE06": 0.03, "r²SCAN": 0.01, "PBEsol": 0.01}, "parts_of_PBEsol's_change_eV": {"initial_state": 0.05, "final_state": -0.04}, "size_check_eV": 0.0}, {"atom": "O57", "which": "2.7 Å from the defect's centre", "place": "3.1 Å into the amorphous La₂O₃ from interface 2", "bonds_angstrom": {"La5": 2.371, "La6": 2.412, "La1": 2.457, "La14": 2.523}, "iao_charge": -0.71, "O 1s shift, eV": {"HSE06": 0.27, "r²SCAN": 0.24, "PBEsol": 0.24}, "parts_of_PBEsol's_shift_eV": {"initial_state": 0.3, "final_state": -0.06}, "change_eV": {"HSE06": 0.06, "r²SCAN": 0.05, "PBEsol": 0.06}, "parts_of_PBEsol's_change_eV": {"initial_state": 0.13, "final_state": -0.07}, "size_check_eV": 0.0}], "near_atoms_angstrom": {"O59": [1.15, 1.12, 1.78], "La5": [-0.55, 0.89, -2.22], "La14": [-1.41, 1.04, 1.8], "O57": [-1.63, 2.08, -0.49], "La7": [-0.72, -2.53, 0.55], "La31": [2.61, 0.9, 0.07], "O79": [-2.3, -1.2, 1.73], "O50": [1.31, 2.17, -1.82], "O161": [0.11, -1.3, -3.21], "O70": [1.37, -3.2, -0.01], "O78": [3.17, -0.37, -2.05], "O68": [0.26, -2.67, 2.7], "O168": [-2.19, -2.96, -1.33], "O159": [3.86, -0.8, 1.04], "O181": [-0.89, 3.28, 2.25], "La1": [-0.44, 4.2, -0.13], "O53": [-2.3, 0.14, -3.65], "O37": [-3.89, 2.33, 4.37]}, "PBEsol's initial-state changes of the near atoms' lines, with no hole, eV": {"O59 1s": 0.18, "La5 3d": 0.26, "La14 3d": 0.14, "O57 1s": 0.13, "La7 3d": 0.19, "La31 3d": 0.06, "O79 1s": 0.1, "O50 1s": 0.1, "O161 1s": 0.1, "O70 1s": 0.05, "O78 1s": 0.07, "O68 1s": 0.05, "O168 1s": 0.1, "O159 1s": 0.09, "O181 1s": 0.04, "La1 3d": 0.19, "O53 1s": 0.12}}, {"charge": "0", "net_spin_moment_mu_B": 0, "hirshfeld_spins_in_dft's_HSE06": {"La5": 0.17, "La7": 0.13, "La11": -0.11}, "Fermi levels at which our DFT code's HSE06 has it lowest of the charges that stayed at the defect, in eV over the valence edge of amorphous La₂O₃ where that layer comes nearest, in a gap of 4.72 eV": [3.71, 4.72], "place": "3.5 Å into the amorphous La₂O₃ from interface 2", "new_bonds_angstrom": {"La13–O59": 2.44, "La14–O37": 2.78, "La23–O204": 2.61, "La25–O59": 2.55, "La27–O41": 2.33}, "broken_bonds_angstrom": {"La7–O66": 3.63, "La13–O41": 4.12, "La20–O59": 4.01}, "atoms_with_a_hole": [{"atom": "O59", "which": "4.4 Å from the defect's centre", "place": "5.0 Å into the amorphous La₂O₃ from interface 2", "bonds_angstrom": {"La31": 2.272, "La13": 2.435, "La11": 2.468, "La25": 2.546}, "iao_charge": -0.7, "O 1s shift, eV": {"HSE06": -0.31, "r²SCAN": -0.31}, "change_eV": {"HSE06": 0.04, "r²SCAN": 0.02}}, {"atom": "O37", "which": "6.0 Å from the defect's centre", "place": "5.0 Å into the amorphous La₂O₃ from interface 1", "bonds_angstrom": {"La3": 2.365, "La4": 2.472, "La13": 2.513, "La14": 2.776, "La18": 2.905}, "iao_charge": -0.75, "O 1s shift, eV": {"HSE06": -0.12, "r²SCAN": -0.13}, "change_eV": {"HSE06": 0.1, "r²SCAN": 0.06}}, {"atom": "O68", "which": "3.8 Å from the defect's centre", "place": "6.1 Å into the amorphous La₂O₃ from interface 2", "bonds_angstrom": {"La2": 2.247, "La7": 2.271, "La8": 2.354}, "bond_angles_degrees": [104, 104, 145], "iao_charge": -0.67, "O 1s shift, eV": {"HSE06": -0.14, "r²SCAN": -0.12}, "change_eV": {"HSE06": 0.06, "r²SCAN": 0.05}}, {"atom": "O57", "which": "2.8 Å from the defect's centre", "place": "3.0 Å into the amorphous La₂O₃ from interface 2", "bonds_angstrom": {"La5": 2.3, "La1": 2.335, "La6": 2.365, "La14": 3.021}, "iao_charge": -0.71, "O 1s shift, eV": {"HSE06": -0.11, "r²SCAN": -0.07}, "change_eV": {"HSE06": -0.32, "r²SCAN": -0.26}}], "near_atoms_angstrom": {"La7": [-0.53, -2.06, 0.5], "La5": [-0.62, 0.95, -2.13], "O57": [-1.72, 2.2, -0.53], "La31": [2.84, 0.76, -0.09], "O50": [1.31, 2.15, -1.88], "O79": [-2.33, -1.14, 1.82], "La14": [-1.95, 1.17, 2.3], "O161": [0.11, -1.23, -3.16], "O70": [1.31, -3.2, -0.1], "O168": [-2.06, -2.9, -1.16], "O68": [0.06, -2.82, 2.56], "O78": [3.24, -0.48, -2.1], "O207": [-3.88, 0.12, -1.04], "O181": [-0.79, 3.13, 2.42], "La1": [-0.49, 4.13, -0.11], "O159": [3.94, -0.95, 1.04], "O53": [-2.27, 0.18, -3.68], "O59": [3.39, 2.33, 1.46], "O37": [-3.63, 2.24, 4.22]}}], "agreement_of_the_functionals_on_the_changes": {"margin": 0.1, "all methods": {"on_each_atom's_sign": {"agree": 4, "disagree": 0, "too_close_to_tell": 8}, "on_each_pair's_order": {"agree": 30, "disagree": 0, "too_close_to_tell": 36}}, "r²SCAN against HSE06": {"on_each_atom's_sign": {"agree": 4, "disagree": 0, "too_close_to_tell": 8}, "on_each_pair's_order": {"agree": 31, "disagree": 0, "too_close_to_tell": 35}, "mean_difference": -0.0133, "mean_absolute_difference_as_percent_of_the_mean_size": 17.3, "mean_absolute_difference_in_changes_between_atoms_as_percent_of_their_mean_size": 15.9}, "PBEsol against HSE06": {"on_each_atom's_sign": {"agree": 3, "disagree": 0, "too_close_to_tell": 5}, "on_each_pair's_order": {"agree": 11, "disagree": 0, "too_close_to_tell": 17}, "mean_difference": -0.035, "mean_absolute_difference_as_percent_of_the_mean_size": 25.5, "mean_absolute_difference_in_changes_between_atoms_as_percent_of_their_mean_size": 26.1}}, "median minutes for one hole on 32 CPUs, with each functional starting from the last one's orbitals": {"PBEsol": 20.8, "r²SCAN": 14.5, "HSE06": 51.5}, "run_times": ["single points of the ground state in VASP, in PBEsol, then r²SCAN, then HSE06, 4 runs (209 to 210 atoms): 3,813 to 11,844 s each on 32 vCPUs (AMD EPYC, Intel Xeon).", "single points with a core hole in VASP, in PBEsol, then r²SCAN, then HSE06, 22 runs (209 to 210 atoms): 3,141 to 18,097 s each on 32 vCPUs (AMD EPYC, Intel Xeon)."]}